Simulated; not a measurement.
{"formula": "LiBr", "space_group": "Fm-3m", "property": "the optical frequencies, with the atoms that move in each", "method": {"name": "lattice dynamics at Γ, starting from the crystal as relaxed in HSE06", "program": "our DFT code", "run_in": "HSE06", "as_run": ["Our DFT code calculated the vibrations at Γ by perturbation theory in HSE06, for the relaxed crystal."], "in_general": "The harmonic frequencies at the zone centre of the primitive cell are calculated in the ground state's own method and magnetic order, for a metal or an insulator. They leave out the longitudinal shift, anharmonicity and the rest of the zone, so they can't show that a crystal is stable. Against 15 or more crystals' measurements, r²SCAN's and HSE06's highest frequency was typically 2 or 3% off, more if soft. Our DFT code gives the force constants, or VASP the forces on displaced atoms, from which our own scripts take them. The scripts impose the crystal's symmetry and the acoustic sum rule, and find the modes."}, "notes": ["Our DFT code calculated the vibrations at Γ by perturbation theory in HSE06, for the relaxed crystal."], "values": {"lowest_optical_vibration_at_Γ_in_cm⁻¹": 143, "highest_vibration_at_Γ_without_the_longitudinal_shift_in_cm⁻¹": 143}, "structure": {"cell": {"a": 5.481}, "sites": [["Li", "4a", 0, 0, 0], ["Br", "4b", 0.5, 0.5, 0.5]], "relaxed_in": "HSE06", "starting_structure": "a measured one from the Crystallography Open Database"}, "notes_on_the_results": {"notes": ["Optical vibrations at Γ in cm⁻¹: 143 (×3). Its kinetic energy is 92% Li. In a polar crystal these are the transverse frequencies.", "Each element's frequency in cm⁻¹, if one of its atoms moved in every primitive cell, all in step, with the other atoms held, as a root mean square over sites and directions: Li 137 and Br 41. That leaves out the forces between an atom and its own copies, the nearest 3.9 Å away, so an atom that moved alone could be far faster. The root mean square of all the frequencies at Γ, with the three acoustic ones as zero, is 101 cm⁻¹."]}, "run_times": {"this_calculation": ["Our DFT code, HSE06 DFPT Γ-point phonons with their ground state (2 atoms, 6×6×6 k-mesh): 9 s on 16 vCPUs (Intel Xeon)."]}}